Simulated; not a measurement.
{"formula": "Zr4Rh", "space_group": "I4/m", "property": "orbital make-up of the electronic states", "method": {"name": "r²SCAN, with Löwdin's projections of the states", "program": "our DFT code", "known_error": "In our tests on 61 crystals, our DFT code and VASP agreed within 0.05 eV on a centre and 1 point on a share nine times in ten, but another choice of orbitals often changes a share by 10 to 60% of itself, and typically moves a centre by 0.1 eV, or by 0.3 for an early metal's d and 0.7 for a metal's p."}, "notes": ["Our DFT code projects the states on free atoms' orbitals, made orthogonal by Löwdin's method, and our own script averages over energy, so counts and shares are approximate.", "A shell's centre is the mean energy of the middle 80% of its filled states, over all its element's atoms, and its marks are the means around their 10% and 90% points. Its count includes its share of the bonds, so a formally empty shell has one too.", "Energies are from the Fermi level, and states are counted down to −12 eV, or −17 for Zr 4d. A shell may have gaps between its marks, so its centre is a mean and needn't be a level. Weight in a distant band can pull a mark far out, and the centre too.", "Densities of states are of both spins, and are converged to about 5%, except beside narrow peaks and in dips. Those at the Fermi level are averaged over about 0.1 eV, so beside a steep edge they take in its tail.", "The rest of the states lies in shells that aren't named, such as most elements' outer s, or in no orbital, as between the atoms. Most metals' empty p shells aren't projected on, so their neighbours' counts and shares take in part of that weight."], "values": {"filled_shells": {"Zr 4d": {"electrons_per_atom": 3.1, "centre_eV": -1.64, "lower_mark_eV": -3.6, "upper_mark_eV": -0.3}, "Rh 4d": {"electrons_per_atom": 8.3, "centre_eV": -3.12, "lower_mark_eV": -3.9, "upper_mark_eV": -1.6}}, "states_at_the_fermi_level_per_eV_per_atom": 1.03, "mean_states_per_eV_per_atom_in_ranges_from_the_fermi_level": {"−1.5 to 0 eV": 1.03, "−0.3 to 0 eV": 1.13, "0 to 0.3 eV": 0.95, "0 to 1.5 eV": 1.11}, "shares_at_the_fermi_level_percent": {"Zr 4d": 77, "Rh 4d": 7, "the rest": 16}, "states_at_the_fermi_level_per_eV_per_atom_of_its_element": {"Zr 4d": 1.0, "Rh 4d": 0.37}}, "structure": {"cell": {"a": 7.835, "c": 3.381}, "sites": [["Zr", "8h", 0.2206, 0.4139, 0], ["Rh", "2a", 0, 0, 0]], "relaxed_in": "r²SCAN", "starting_structure": "a calculated one from the Alexandria database"}, "ground_state": {"method": "r²SCAN", "program": "our DFT code", "energy_above_hull_meV_per_atom": 19, "magnetic_order": "none"}, "notes_on_the_results": {"notes": ["Within 1.5 eV of the Fermi level the density of states, per eV and atom and averaged over about 0.1 eV, is highest (1.52) at +0.60 eV. Within 1.5 eV of the Fermi level it is lowest (0.76) at +0.35 eV."]}, "run_times": {"this_property": ["Our DFT code, r²SCAN single point with density of states (5 atoms, 11×11×11 k-mesh, 21×21×21 k-mesh for the density of states): 46 s on 16 vCPUs (Intel Xeon)."]}}